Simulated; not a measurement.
{"formula": "Nb2AuB2", "space_group": "Cmmm", "property": "Bader charges", "method": {"name": "r²SCAN, with Bader's analysis of the density", "program": "our DFT code", "known_error": "In our tests on over 100 crystals, our DFT code's and VASP's mean charges of an element differed by 0.01 e in the median, and by about 0.3 e at most, in perchlorates, where our DFT code's match a calculation with all the electrons."}, "notes": ["A Bader charge is not an oxidation state: in a salt it's usually smaller, and in an alloy it also counts how the atoms share the space.", "Our own script averages the atoms' charges, and gives any maximum of the density on a bond between two like atoms of a non-metal or metalloid to those atoms.", "Electrons between the atoms, as in an electride, count as an atom's unless the density has a maximum there.", "The values leave out spin–orbit coupling."], "values": {"mean_charges_e": {"Nb": 1.38, "Au": -1.03, "B": -0.86}, "mean_basin_volumes_Å3": {"Nb": 12.6, "Au": 20.9, "B": 8.8}}, "structure": {"cell": {"a": 3.051, "b": 12.744, "c": 3.272}, "sites": [["Nb", "4i", 0, 0.1472, 0], ["Au", "2c", 0.5, 0, 0.5], ["B", "4j", 0, 0.2815, 0.5]], "relaxed_in": "r²SCAN", "starting_structure": "a calculated one from the Open Quantum Materials Database"}, "ground_state": {"method": "r²SCAN", "program": "our DFT code", "energy_above_hull_meV_per_atom": 89, "magnetic_order": "none"}, "run_times": {"this_property": ["Our DFT code, r²SCAN single point with Bader charges (5 atoms, 1,440 k-points): 19 s on 4 vCPUs (AMD EPYC)."]}}